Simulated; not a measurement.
{"subject": "A step of wet etching: the Si–F bond of Si(OH)₃–F, attacked in water by water, helped by NH₃, with 3 further water molecules", "context": "The molecule can be a dissolved product of etching. The etchant is met in ammonia and the SC-1 clean. Clusters and etchants are crossed systematically, so this needn't be a workable etch, and one step's rate isn't a film's etch rate.", "cluster_smiles": "O[Si:1](O)(O)[F:2]", "etchant_smiles": "[OH2:3].N", "numbered_atoms": "1 is the centre, 2 leaves it, and 3 or an atom like it attacks. Protons on N, O, S and halogens are free to move, so the names are of the starting forms.", "total_charge": 0, "method": {"search": "A learned potential (OrbMol-v2), with a correction for the solvent that we fitted to DFT, searched at random for the complexes, intermediates and saddles, with protons passing directly or by way of the other molecules. It kept only paths on which the named etchant breaks the named bond, though a water may bind the centre too, and which leave the cluster's other bonds whole. So an attack by another of the molecules, on another bond or on a capping group may be faster. Most of that search ran on a quicker network that we taught to copy the potential, which then refined the lowest. All structures are closed shells, so no path by way of radicals, or of the solid's own electrons and holes, was searched.", "structures_and_vibrations": "B3LYP-D4 in PySCF, in a C-PCM continuum of water with SMD's radii (but at least 2 Å for metals), then converged the lowest candidates, followed each saddle downhill to both its ends by relaxations in short steps, and gave the vibrations, by differences of its forces. Its basis is def2-SVP on H to F, and def2-TZVP on heavier atoms without the main groups' f functions, with diffuse functions on N, chalcogens and halogens. Every structure, vibration and energy here is from DFT or beyond. ", "energies": "Final energies are single points by PySCF, in the def2-TZVPD basis with density fitting, in SMD's continuum of water at 25 °C, with SMD18's radii for Br and I and at least 2 Å for each metal. Elements past Kr have def2's scalar-relativistic core potentials, and there is no other relativity, no spin–orbit coupling and no counterpoise correction. The second continuum is C-PCM, with 1.2 times the van der Waals radii (1.32 Å for H, and at least 2.4 Å for metals) and no surface tensions. The values in a vacuum are on the same structures. There most ions with two or more negative charges don't bind their last electrons, which only the basis holds in. CCSD(T) is a composite estimate of its basis limit in a vacuum, with ωB97M-V's solvation energy added: Hartree–Fock in quadruple zeta, MP2's correlation extrapolated from triple and quadruple zeta (both by PySCF), and Psi4's DLPNO-CCSD(T) less its local MP2 in triple zeta, with its normal cut-offs, but for a tight one on pairs and looser ones on triples. The bases are jun-cc-pV(n+d)Z for H, B to F and Al to Cl, cc-pwCVnZ for the d block, and aug-cc-pwCVnZ less its highest diffuse shell for the heavier p block, with core potentials from Cu on. The d block's outer cores and the heavier p block's d shells are correlated, and other cores are frozen. On 14 small reactions of ours, the local approximation was 0.014 eV (0.6% of their mean size) from canonical CCSD(T) on average, and at most 0.04 eV (3%), and bound every complex a little too weakly.", "charges_and_bond_orders": "Charges, Wiberg's bond orders (both in intrinsic atomic orbitals) and frontier levels are ωB97M-V's in SMD. Atoms are numbered by their lines in that point's own structure, and angles are in degrees.", "free_energies": "A free energy adds to each method's energy the zero-point and thermal terms of a rigid rotor and harmonic oscillator, with Grimme's free-rotor entropy for soft modes, at 1 mol/L. Each state is the lowest arrangement that was found for it, with no symmetry number or entropy of conformers, so values are for one bond. Changes of conformer and of hydrogen bonds, the moves of protons away from an intermediate's centre or within the reactants' and products' complexes, and a metal's uptake of water are all taken to be fast.", "barriers_and_rates": "The barrier is the largest rise in free energy along the path, from the separate reactants, their complex, or any intermediate that is reached before that rise's top. B3LYP-D4, with estimated thermal terms, judges which minima off the path are so reached. But where such a minimum seemed deep enough to raise the barrier, and its way in lay within about 30 kJ/mol of that top, ωB97M-V at 25 °C settles it for all methods. Every method's barrier is along the path that is lowest by ωB97M-V, which needn't be its own lowest. Rates are Eyring's, with no tunnelling or recrossing. The continuum is that of pure water at 25 °C at every temperature, which is a rough stand-in for a hot or concentrated bath, and its own entropy is counted in the energy. Bringing molecules together costs a gas's entropy here, so a barrier from the separate reactants probably grows too fast with temperature, by roughly 15 kJ/mol in 100 K, and these rates give no reliable activation energy."}, "known_errors": "These calculations missed their check against measurements, in every method. On 31 measured rates of molecules in water, ωB97M-V's barriers are 13 kJ/mol (17%) off on average, which is over a hundredfold in rate. It orders 49 of 53 clearly different pairs of molecules' rates rightly, but its differences are about as far off as the measured ones are large. Against 19 etch rates of Si, Ge and their compounds, each taken as one site's barrier, it's 27 kJ/mol (30%) off, and orders only 16 of 21 clear pairs rightly, so it doesn't predict selectivities. Its 22 activation energies are 30 kJ/mol (51%) too low on average. No molecule tested an oxidation, fluoride's attack on Si, or any bond of Si or Ge but Si–O, and nothing tested HfO₂, ZrO₂, a low-k film or any III–V compound but AlN. Water's own path also runs in such a bath, so a barrier above water's doesn't mean that this etchant slows the step. In our own tests, three new searches in place of the one, with an earlier and less thorough way of following them up, moved 102 barriers by 4 kJ/mol (6%) on average, 13 of them by over 10, and by at most 26. Converging and vibrating the structures again in a triple-zeta basis on every atom moved 21 smaller cases' barriers by 1.2 kJ/mol (1.4%) on average, and by at most 4. The forces leave out the grid's response. Adding it, on a finer grid, moved 34 structures' free energies by 0.3 kJ/mol on average (0.4% of a typical barrier), and by at most 3.", "separate_reactants": {"about": "The zero of every level is the cluster alone at 1 mol/L, and the etchant together with its waters at 1 mol/L, each in the continuum.", "cluster": {"centre": "Si2", "centre's_charge": 2.03, "centre's_neighbours": [{"atoms": "Si2–F5", "group": "F, which leaves", "length_ang": 1.612, "bond_order": 0.62, "charge": -0.59, "hydrogen_bonds_accepted": 0}, {"atoms": "Si2–O1", "group": "OH", "length_ang": 1.621, "bond_order": 0.77, "charge": -0.91, "hydrogen_bonds_accepted": 0, "angle_from_the_leaving_atom": 109}, {"atoms": "Si2–O3", "group": "OH", "length_ang": 1.624, "bond_order": 0.77, "charge": -0.92, "hydrogen_bonds_accepted": 0, "angle_from_the_leaving_atom": 107}, {"atoms": "Si2–O4", "group": "OH", "length_ang": 1.617, "bond_order": 0.77, "charge": -0.91, "hydrogen_bonds_accepted": 0, "angle_from_the_leaving_atom": 111}], "highest_filled_eV": -11.903, "lowest_empty_eV": 0.567}, "etchant_with_its_waters": {"molecules": "NH₃ + 4 H₂O", "highest_filled_eV": -10.638, "imaginary_modes_counted_as_real_per_cm": ["34i"]}}, "mechanism": "associative: the centre takes a new group, and the bond breaks afterwards", "lowest_path_found": [{"point": "the reactants' complex", "molecules": "SiH₂O₃F⁻ + NH₄⁺ + 4 H₂O", "free_energy_at_25_C_kJ_per_mol": {"ωB97M-V": 14.3, "PBE0-D3(BJ)": 6.0, "r²SCAN-D4": 2.9, "LC-ωPBE-D3(BJ)": 14.7, "CCSD(T)": 18.8, "ωB97M-V in C-PCM": 16.9}, "energy_without_thermal_terms_by_ωB97M-V_kJ_per_mol": -62.6, "centre": "Si2", "centre's_charge": 1.93, "centre's_neighbours": [{"atoms": "Si2–F5", "group": "F, which leaves", "length_ang": 1.625, "bond_order": 0.59, "charge": -0.61, "hydrogen_bonds_accepted": 0}, {"atoms": "Si2–O1", "group": "OH", "length_ang": 1.649, "bond_order": 0.72, "charge": -0.95, "hydrogen_bonds_accepted": 0, "angle_from_the_leaving_atom": 102}, {"atoms": "Si2–O3", "group": "O", "length_ang": 1.582, "bond_order": 0.97, "charge": -1.1, "hydrogen_bonds_accepted": 2, "angle_from_the_leaving_atom": 112}, {"atoms": "Si2–O4", "group": "OH", "length_ang": 1.649, "bond_order": 0.72, "charge": -0.95, "hydrogen_bonds_accepted": 0, "angle_from_the_leaving_atom": 102}]}, {"point": "saddle 1", "what": "Between the two ends of its descents, Si2–O10 forms.", "unstable_mode_per_cm": "135i", "that_mode_mostly_changes": ["Si2–O10"], "free_energy_at_25_C_kJ_per_mol": {"ωB97M-V": 36.5, "PBE0-D3(BJ)": 38.3, "r²SCAN-D4": 31.1, "LC-ωPBE-D3(BJ)": 39.7, "CCSD(T)": 42.6, "ωB97M-V in C-PCM": 42.5}, "energy_without_thermal_terms_by_ωB97M-V_kJ_per_mol": -34.0, "centre": "Si2", "centre's_charge": 1.94, "centre's_neighbours": [{"atoms": "Si2–F5", "group": "F, which leaves", "length_ang": 1.652, "bond_order": 0.54, "charge": -0.63, "hydrogen_bonds_accepted": 0}, {"atoms": "Si2–O1", "group": "OH", "length_ang": 1.654, "bond_order": 0.73, "charge": -0.92, "hydrogen_bonds_accepted": 0, "angle_from_the_leaving_atom": 94}, {"atoms": "Si2–O3", "group": "OH", "length_ang": 1.635, "bond_order": 0.76, "charge": -0.93, "hydrogen_bonds_accepted": 0, "angle_from_the_leaving_atom": 96}, {"atoms": "Si2–O4", "group": "OH", "length_ang": 1.652, "bond_order": 0.73, "charge": -0.92, "hydrogen_bonds_accepted": 0, "angle_from_the_leaving_atom": 95}, {"atoms": "Si2–O10", "group": "OH₂", "length_ang": 2.208, "bond_order": 0.25, "charge": -0.74, "hydrogen_bonds_accepted": 1, "angle_from_the_leaving_atom": 177}], "other_imaginary_modes_counted_as_real_per_cm": ["45i"]}, {"point": "intermediate 1", "what": "an adduct", "molecules": "SiH₅O₄F + NH₃ + 3 H₂O", "free_energy_at_25_C_kJ_per_mol": {"ωB97M-V": 24.2, "PBE0-D3(BJ)": 22.1, "r²SCAN-D4": 14.3, "LC-ωPBE-D3(BJ)": 22.5, "CCSD(T)": 32.0, "ωB97M-V in C-PCM": 28.0}, "energy_without_thermal_terms_by_ωB97M-V_kJ_per_mol": -45.5, "centre": "Si2", "centre's_charge": 1.91, "centre's_neighbours": [{"atoms": "Si2–F5", "group": "F, which leaves", "length_ang": 1.719, "bond_order": 0.49, "charge": -0.66, "hydrogen_bonds_accepted": 0}, {"atoms": "Si2–O1", "group": "OH", "length_ang": 1.659, "bond_order": 0.73, "charge": -0.94, "hydrogen_bonds_accepted": 0, "angle_from_the_leaving_atom": 91}, {"atoms": "Si2–O3", "group": "OH", "length_ang": 1.674, "bond_order": 0.7, "charge": -0.93, "hydrogen_bonds_accepted": 0, "angle_from_the_leaving_atom": 92}, {"atoms": "Si2–O4", "group": "OH", "length_ang": 1.688, "bond_order": 0.66, "charge": -0.89, "hydrogen_bonds_accepted": 1, "angle_from_the_leaving_atom": 91}, {"atoms": "Si2–O10", "group": "OH₂", "length_ang": 1.844, "bond_order": 0.44, "charge": -0.76, "hydrogen_bonds_accepted": 0, "angle_from_the_leaving_atom": 175}], "imaginary_modes_counted_as_real_per_cm": ["79i"]}, {"point": "saddle 2", "what": "Between the two ends of its descents, H24 moves from O10 to N7.", "unstable_mode_per_cm": "164i", "that_mode_mostly_changes": ["N7–H24", "O10–H24"], "free_energy_at_25_C_kJ_per_mol": {"ωB97M-V": 29.4, "PBE0-D3(BJ)": 28.3, "r²SCAN-D4": 19.8, "LC-ωPBE-D3(BJ)": 28.0, "CCSD(T)": 37.5, "ωB97M-V in C-PCM": 34.9}, "energy_without_thermal_terms_by_ωB97M-V_kJ_per_mol": -41.9, "centre": "Si2", "centre's_charge": 1.91, "centre's_neighbours": [{"atoms": "Si2–F5", "group": "F, which leaves", "length_ang": 1.702, "bond_order": 0.5, "charge": -0.66, "hydrogen_bonds_accepted": 0}, {"atoms": "Si2–O1", "group": "OH", "length_ang": 1.66, "bond_order": 0.73, "charge": -0.94, "hydrogen_bonds_accepted": 0, "angle_from_the_leaving_atom": 91}, {"atoms": "Si2–O3", "group": "OH", "length_ang": 1.672, "bond_order": 0.7, "charge": -0.93, "hydrogen_bonds_accepted": 0, "angle_from_the_leaving_atom": 93}, {"atoms": "Si2–O4", "group": "OH", "length_ang": 1.687, "bond_order": 0.67, "charge": -0.9, "hydrogen_bonds_accepted": 1, "angle_from_the_leaving_atom": 90}, {"atoms": "Si2–O10", "group": "OH₂", "length_ang": 1.871, "bond_order": 0.43, "charge": -0.77, "hydrogen_bonds_accepted": 0, "angle_from_the_leaving_atom": 177}], "other_changing_bonds": [{"atoms": "N7–H24", "length_ang": 1.425, "bond_order": 0.32}, {"atoms": "O10–H24", "length_ang": 1.112, "bond_order": 0.53}]}, {"point": "intermediate 2", "what": "an adduct", "molecules": "SiH₄O₄F⁻ + NH₄⁺ + 3 H₂O", "free_energy_at_25_C_kJ_per_mol": {"ωB97M-V": 10.9, "PBE0-D3(BJ)": 10.8, "r²SCAN-D4": 6.2, "LC-ωPBE-D3(BJ)": 9.1, "CCSD(T)": 18.0, "ωB97M-V in C-PCM": 11.6}, "energy_without_thermal_terms_by_ωB97M-V_kJ_per_mol": -69.1, "centre": "Si2", "centre's_charge": 1.91, "centre's_neighbours": [{"atoms": "Si2–F5", "group": "F, which leaves", "length_ang": 1.758, "bond_order": 0.47, "charge": -0.67, "hydrogen_bonds_accepted": 0}, {"atoms": "Si2–O1", "group": "OH", "length_ang": 1.691, "bond_order": 0.66, "charge": -0.9, "hydrogen_bonds_accepted": 1, "angle_from_the_leaving_atom": 89}, {"atoms": "Si2–O3", "group": "OH", "length_ang": 1.681, "bond_order": 0.7, "charge": -0.93, "hydrogen_bonds_accepted": 0, "angle_from_the_leaving_atom": 90}, {"atoms": "Si2–O4", "group": "OH", "length_ang": 1.695, "bond_order": 0.66, "charge": -0.89, "hydrogen_bonds_accepted": 1, "angle_from_the_leaving_atom": 89}, {"atoms": "Si2–O9", "group": "OH", "length_ang": 1.74, "bond_order": 0.56, "charge": -0.91, "hydrogen_bonds_accepted": 1, "angle_from_the_leaving_atom": 177}]}, {"point": "saddle 3", "what": "Between the two ends of its descents, Si2–F5 breaks.", "unstable_mode_per_cm": "167i", "that_mode_mostly_changes": ["Si2–F5"], "free_energy_at_25_C_kJ_per_mol": {"ωB97M-V": 30.9, "PBE0-D3(BJ)": 30.9, "r²SCAN-D4": 24.9, "LC-ωPBE-D3(BJ)": 29.7, "CCSD(T)": 43.3, "ωB97M-V in C-PCM": 35.9}, "energy_without_thermal_terms_by_ωB97M-V_kJ_per_mol": -45.1, "centre": "Si2", "centre's_charge": 1.92, "centre's_neighbours": [{"atoms": "Si2–F5", "group": "F, which leaves", "length_ang": 2.308, "bond_order": 0.18, "charge": -0.72, "hydrogen_bonds_accepted": 1}, {"atoms": "Si2–O1", "group": "OH", "length_ang": 1.672, "bond_order": 0.66, "charge": -0.9, "hydrogen_bonds_accepted": 1, "angle_from_the_leaving_atom": 177}, {"atoms": "Si2–O3", "group": "OH", "length_ang": 1.65, "bond_order": 0.73, "charge": -0.92, "hydrogen_bonds_accepted": 0, "angle_from_the_leaving_atom": 81}, {"atoms": "Si2–O4", "group": "OH", "length_ang": 1.648, "bond_order": 0.74, "charge": -0.92, "hydrogen_bonds_accepted": 0, "angle_from_the_leaving_atom": 80}, {"atoms": "Si2–O8", "group": "OH", "length_ang": 1.656, "bond_order": 0.7, "charge": -0.89, "hydrogen_bonds_accepted": 1, "angle_from_the_leaving_atom": 79}]}, {"point": "the products' complex", "molecules": "SiH₄O₄ + F⁻ + NH₄⁺ + 3 H₂O", "free_energy_at_25_C_kJ_per_mol": {"ωB97M-V": -0.3, "PBE0-D3(BJ)": -9.0, "r²SCAN-D4": -11.9, "LC-ωPBE-D3(BJ)": -4.3, "CCSD(T)": 9.2, "ωB97M-V in C-PCM": 1.6}, "energy_without_thermal_terms_by_ωB97M-V_kJ_per_mol": -78.9, "centre": "Si2", "centre's_charge": 1.94, "centre's_neighbours": [{"atoms": "Si2–F5", "group": "F, which leaves", "length_ang": 4.503, "bond_order": 0, "charge": -0.7, "hydrogen_bonds_accepted": 3}, {"atoms": "Si2–O1", "group": "OH", "length_ang": 1.635, "bond_order": 0.76, "charge": -0.95, "hydrogen_bonds_accepted": 0}, {"atoms": "Si2–O3", "group": "OH", "length_ang": 1.636, "bond_order": 0.75, "charge": -0.95, "hydrogen_bonds_accepted": 0}, {"atoms": "Si2–O4", "group": "OH", "length_ang": 1.635, "bond_order": 0.74, "charge": -0.94, "hydrogen_bonds_accepted": 1}, {"atoms": "Si2–O10", "group": "OH", "length_ang": 1.639, "bond_order": 0.74, "charge": -0.92, "hydrogen_bonds_accepted": 0}]}], "barrier": {"at_25_C_kJ_per_mol": {"ωB97M-V": 36.5, "PBE0-D3(BJ)": 38.3, "r²SCAN-D4": 31.1, "LC-ωPBE-D3(BJ)": 39.7, "CCSD(T)": 43.3, "ωB97M-V in C-PCM": 42.5}, "range_over_the_methods_kJ_per_mol": 12.2, "that_range_as_percent_of_ωB97M-V's_barrier": 33, "by_ωB97M-V_it_runs": "from the separate reactants to saddle 1", "its_parts_by_ωB97M-V_kJ_per_mol": {"energy_in_a_vacuum": -19.0, "the_continuum": -15.0, "zero_point_energy": 14.1, "thermal_enthalpy": -3.5, "minus_T_times_entropy": 59.9}, "the_same_rise_by_the_structures'_B3LYP-D4_kJ_per_mol": 38.3}, "rates": [{"celsius": 25, "barrier_by_ωB97M-V_kJ_per_mol": 36.5, "log10_of_the_rate_per_second_with_1_mol_per_L_of_etchant": {"ωB97M-V": 6.4, "PBE0-D3(BJ)": 6.1, "r²SCAN-D4": 7.4, "LC-ωPBE-D3(BJ)": 5.8, "CCSD(T)": 5.2, "ωB97M-V in C-PCM": 5.3}, "log10_of_the_dilute_rate_constant_from_the_separate_reactants_by_ωB97M-V_L_per_mol_s": 6.4}, {"celsius": 80, "barrier_by_ωB97M-V_kJ_per_mol": 47.8, "log10_of_the_rate_per_second_with_1_mol_per_L_of_etchant": {"ωB97M-V": 5.8, "PBE0-D3(BJ)": 5.5, "r²SCAN-D4": 6.6, "LC-ωPBE-D3(BJ)": 5.3, "CCSD(T)": 4.8, "ωB97M-V in C-PCM": 4.9}}], "another_path": {"mechanism": "associative: the centre takes a new group, and the bond breaks afterwards", "points": ["the reactants' complex", {"point": "saddle 4", "what": "Between the two ends of its descents, Si2–O10 forms and H23 moves from O10 to N7.", "unstable_mode_per_cm": "133i", "that_mode_mostly_changes": ["Si2–O10"], "free_energy_at_25_C_kJ_per_mol": {"ωB97M-V": 37.3, "PBE0-D3(BJ)": 38.8, "r²SCAN-D4": 31.2, "LC-ωPBE-D3(BJ)": 39.8, "CCSD(T)": 43.7, "ωB97M-V in C-PCM": 42.3}, "energy_without_thermal_terms_by_ωB97M-V_kJ_per_mol": -32.2, "centre": "Si2", "centre's_charge": 1.94, "centre's_neighbours": [{"atoms": "Si2–F5", "group": "F, which leaves", "length_ang": 1.652, "bond_order": 0.54, "charge": -0.63, "hydrogen_bonds_accepted": 0}, {"atoms": "Si2–O1", "group": "OH", "length_ang": 1.652, "bond_order": 0.73, "charge": -0.91, "hydrogen_bonds_accepted": 0, "angle_from_the_leaving_atom": 94}, {"atoms": "Si2–O3", "group": "OH", "length_ang": 1.649, "bond_order": 0.74, "charge": -0.92, "hydrogen_bonds_accepted": 0, "angle_from_the_leaving_atom": 95}, {"atoms": "Si2–O4", "group": "OH", "length_ang": 1.642, "bond_order": 0.73, "charge": -0.91, "hydrogen_bonds_accepted": 1, "angle_from_the_leaving_atom": 96}, {"atoms": "Si2–O10", "group": "OH₂", "length_ang": 2.188, "bond_order": 0.26, "charge": -0.76, "hydrogen_bonds_accepted": 0, "angle_from_the_leaving_atom": 179}], "other_changing_bonds": [{"atoms": "N7–H23", "length_ang": 1.592, "bond_order": 0.22}, {"atoms": "O10–H23", "length_ang": 1.043, "bond_order": 0.63}]}, "intermediate 2", "saddle 3", "the products' complex"], "barrier_at_25_C_kJ_per_mol": {"ωB97M-V": 37.3, "PBE0-D3(BJ)": 38.8, "r²SCAN-D4": 31.2, "LC-ωPBE-D3(BJ)": 39.8, "CCSD(T)": 43.7, "ωB97M-V in C-PCM": 42.3}}, "net_reaction": {"about": "That bond's reaction with the neutral reagent, between separate molecules in the continuum with no explicit water, each at 1 mol/L but for water, which is pure. Against eight measured equilibria, ωB97M-V's net reactions are 28 kJ/mol (109%) too favourable for the four in which HF replaces a borate's OH, and 6 (47%) off on average for the rest. Against the NBS tables (Wagman et al., J. Phys. Chem. Ref. Data 11, Suppl. 2, 1982), ωB97M-V in SMD hydrates a lone HF 14 kJ/mol (43%) too weakly, and a water 4 kJ/mol (16%) too strongly, which by itself makes the side with HF too high.", "smiles": "O + O[Si](O)(O)F >> F + O[Si](O)(O)O", "free_energy_at_25_C_kJ_per_mol": {"ωB97M-V": 34.2, "PBE0-D3(BJ)": 32.8, "r²SCAN-D4": 36.2, "LC-ωPBE-D3(BJ)": 33.0, "CCSD(T)": 35.1, "ωB97M-V in C-PCM": 31.8}, "energy_without_thermal_terms_by_ωB97M-V_kJ_per_mol": 40.0}, "starts_in_the_search": 10108, "series": ["Si–F, with OH or F on the centre, in which what changes is the number of F groups on the centre", "Si–F, with OH or OSiH₃ on the centre, in which what changes is the number of OSiH₃ groups on the centre", "Si(OH)₃–F with each etchant"], "structures_ang": {"the separate cluster": ["O -1.087 -1.129 0.441", "Si -0.142 0.113 -0.001", "O 1.451 -0.195 -0.054", "O -0.678 0.520 -1.471", "F -0.366 1.325 1.038", "H -0.945 -1.585 1.284", "H 1.980 -0.239 0.757", "H -0.212 1.190 -1.994"], "the reactants' complex": ["O -1.473 1.896 0.648", "Si -1.944 0.402 1.162", "O -0.769 -0.500 1.717", "O -2.874 -0.328 0.011", "F -3.038 0.758 2.310", "O 2.406 0.327 -0.211", "N 0.546 -1.912 -0.144", "O 1.515 0.659 2.310", "O -1.194 -0.714 -2.151", "O 0.283 1.488 -1.443", "H -0.815 1.879 -0.088", "H 0.534 2.220 -2.025", "H -2.398 -0.533 -0.828", "H 2.209 0.489 0.753", "H 0.006 -1.434 0.650", "H -1.498 -0.778 -3.068", "H -0.019 -1.835 -1.005", "H 1.426 -1.389 -0.284", "H 0.622 0.218 2.141", "H 1.949 0.115 2.983", "H 0.743 -2.893 0.068", "H -0.664 0.118 -2.091", "H 1.128 1.134 -1.061", "H 3.320 0.613 -0.355"], "saddle 1": ["O -1.436 1.968 1.084", "Si -0.519 1.932 -0.292", "O 1.109 1.992 -0.157", "O -1.204 1.416 -1.704", "F -0.729 3.538 -0.618", "O 1.388 -0.809 2.130", "N -2.716 -1.426 0.272", "O 2.895 -0.123 -0.066", "O 1.258 -1.535 -1.743", "O -0.345 -0.234 0.101", "H -1.523 1.137 1.569", "H 1.679 1.193 -0.104", "H -1.180 0.464 -1.875", "H 1.413 -0.122 2.814", "H 2.113 -0.577 1.508", "H -3.246 -1.290 -0.593", "H -3.288 -1.039 1.028", "H -2.665 -2.435 0.430", "H 3.817 0.052 -0.307", "H 2.517 -0.695 -0.778", "H 0.577 -1.100 -1.177", "H 1.152 -1.133 -2.619", "H 0.187 -0.459 0.907", "H -1.253 -0.715 0.190"], "saddle 2": ["O -1.227 0.330 -1.246", "Si -0.328 1.576 -0.620", "O 0.993 2.173 -1.452", "O -0.722 2.155 0.915", "F -1.386 2.714 -1.314", "O -2.511 0.407 2.210", "N 2.492 -0.842 -1.343", "O -0.734 -2.361 -0.683", "O -0.418 -1.316 1.850", "O 0.899 0.412 0.181", "H -0.950 -0.595 -1.066", "H 0.767 2.892 -2.060", "H -0.083 1.921 1.604", "H -2.051 1.121 1.713", "H -3.280 0.177 1.666", "H 3.384 -0.351 -1.447", "H 2.096 -0.951 -2.281", "H 2.703 -1.781 -0.995", "H 0.114 -2.698 -1.010", "H -0.583 -2.178 0.271", "H -0.063 -1.651 2.687", "H -1.221 -0.780 2.077", "H 0.512 -0.231 0.826", "H 1.596 -0.143 -0.484"], "intermediate 2": ["O 0.493 -1.575 0.690", "Si 1.752 -0.446 0.692", "O 3.159 -0.686 -0.198", "O 1.618 0.944 1.652", "F 2.475 -1.291 2.054", "O -0.806 2.209 1.680", "N -1.974 -0.190 0.639", "O -2.713 -0.152 -2.112", "O 0.964 0.345 -0.642", "O -0.178 -0.962 -2.668", "H 0.583 -2.248 1.379", "H 3.858 -1.127 0.307", "H 1.989 0.838 2.540", "H 0.105 1.821 1.664", "H -2.711 -0.570 1.240", "H -1.137 -0.813 0.662", "H -1.681 0.748 0.989", "H -2.321 -0.117 -0.344", "H -1.808 -0.416 -2.422", "H -2.855 0.736 -2.473", "H 0.303 -0.484 -1.935", "H 1.428 1.130 -0.963", "H 0.231 -0.650 -3.489", "H -0.774 2.953 1.060"], "saddle 3": ["O -2.085 -1.441 0.375", "Si -0.684 -1.490 -0.536", "O 0.467 -1.416 0.643", "O -0.842 -2.932 -1.319", "F 1.209 -1.456 -1.857", "O 2.720 0.555 -1.341", "N 1.590 1.614 0.983", "O -0.950 -0.114 -1.417", "O -1.047 2.170 0.216", "O -2.593 0.731 2.019", "H -2.277 -2.226 0.908", "H 1.366 -1.453 0.282", "H 2.098 2.446 1.301", "H 3.628 0.235 -1.237", "H 2.175 -0.255 -1.575", "H 0.597 1.869 0.749", "H -0.078 -3.100 -1.895", "H 1.592 0.913 1.731", "H -1.058 1.462 -0.465", "H -0.236 0.021 -2.062", "H -1.630 1.802 0.920", "H 2.060 1.212 0.131", "H -3.543 0.923 1.992", "H -2.479 -0.070 1.455"], "the products' complex": ["O -1.196 -0.658 1.680", "Si -1.847 -0.873 0.196", "O -1.173 -2.132 -0.602", "O -1.701 0.479 -0.713", "F 1.598 2.025 0.304", "O 1.547 -1.893 -0.591", "N 0.985 0.652 -1.875", "O 1.467 -0.203 1.551", "O -0.891 2.726 0.446", "O -3.449 -1.178 0.361", "H -0.218 -0.488 1.725", "H -0.184 -2.153 -0.643", "H 0.087 2.513 0.458", "H 2.142 -2.657 -0.560", "H 1.682 -1.398 0.255", "H 1.315 1.270 -1.079", "H -0.046 0.603 -1.822", "H 1.360 -0.300 -1.727", "H 1.578 0.703 1.126", "H 2.021 -0.210 2.346", "H 1.285 1.018 -2.783", "H -1.150 2.803 1.377", "H -3.721 -1.989 0.816", "H -1.490 1.338 -0.245"], "saddle 4": ["O -0.549 1.879 -2.029", "Si 0.642 2.030 -0.894", "O 2.172 2.440 -1.353", "O 0.396 1.355 0.583", "F 0.202 3.565 -0.471", "O -2.101 0.334 1.197", "N -0.698 -1.706 -0.990", "O 1.488 -0.874 1.598", "O -0.943 -1.827 2.441", "O 1.241 0.008 -1.478", "H -0.608 1.033 -2.492", "H 2.763 1.713 -1.595", "H 0.859 0.517 0.854", "H -2.628 0.942 1.737", "H -1.270 0.822 0.990", "H -1.180 -2.024 -1.834", "H -1.396 -1.245 -0.401", "H -0.393 -2.543 -0.489", "H 0.661 -1.308 1.927", "H 1.842 -1.478 0.928", "H -1.453 -1.063 2.076", "H -1.048 -1.768 3.403", "H 0.496 -0.700 -1.302", "H 1.503 -0.103 -2.406"]}, "run_times": ["search by a learned potential (OrbMol-v2) plus a model of solvation (24 atoms): 650 s on 32 vCPUs (AMD EPYC).", "convergence of saddles, with the descents to their ends, by B3LYP-D4 in C-PCM water, in PySCF, 6 runs (24 atoms): 382 to 1,594 s each on 8 vCPUs (AMD EPYC, Intel Xeon).", "relaxation of the lowest candidates by B3LYP-D4 in C-PCM water, in PySCF, 5 runs (24 atoms): 120 to 361 s each on 8 vCPUs (AMD EPYC).", "vibrations by B3LYP-D4 in C-PCM water, in PySCF, 9 runs (24 atoms): 386 to 761 s each on 16 vCPUs (AMD EPYC, Intel Xeon).", "def2-TZVPD single points in PySCF, in four functionals in SMD water, and in ωB97M-V also in C-PCM and a vacuum, 14 runs (2 to 24 atoms): 11 to 875 s each on 4 vCPUs (AMD EPYC, Intel Xeon).", "search by a learned potential (OrbMol-v2) plus a model of solvation, 4 runs (2 to 9 atoms): 10 to 208 s each on 4 vCPUs (AMD EPYC).", "relaxation of the lowest candidates by B3LYP-D4 in C-PCM water, in PySCF, 5 runs (2 to 16 atoms): 12 to 155 s each on 4 vCPUs (AMD EPYC).", "vibrations by B3LYP-D4 in C-PCM water, in PySCF, 5 runs (2 to 16 atoms): 7 to 267 s each on 4 vCPUs (AMD EPYC).", "search by a learned potential (OrbMol-v2) plus a model of solvation (16 atoms): 433 s on 16 vCPUs (AMD EPYC)."]}